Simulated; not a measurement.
{"material": "amorphous Zr₄₃Ta₃₄Hf₂₃ oxide", "nominal_atomic_percent": {"Hf": 7.26, "O": 68.45, "Ta": 10.73, "Zr": 13.56}, "how_its_cells_were_made": "The learned potential PET-MAD-S 1.6 cooled 6 melts of about 100 atoms (starting temperature 4300 to 4500 K) at 96 to 99 K/ps, with its pressure corrected to DFT's, to 45% of their starting temperature, and then to 300 K in a few ps. VASP, in r²SCAN+rVV10 without spin, then relaxed each glass's atoms and volume at 0 K. Springs kept the hot anions from pairing. So fast a quench leaves more disorder than a real glass has, and the composition may really crystallise or unmix.", "cells": 6, "density": {"method": "The volume that VASP's r²SCAN+rVV10 gave after the learned potential's quench.", "known_error": "It was 4% from the measured density (root mean square) in 45 oxide glasses and dense films.", "g_per_cm3": 7.18}, "thermal_conductivity": {"method": "Calculated by the harmonic theory of Allen and Feldman, in r²SCAN+rVV10 without spin, by our plane-wave PAW DFT code. That relaxed each cell's atoms again at its volume, to 0.003 eV/Å, and found its force constants by perturbation theory, at 500 eV and Γ. They were interpolated to 4×4×4 wavevectors, with the long-ranged forces of the Born charges. A mode's diffusivity sums its couplings to the others by the heat flux, and we gave that sum's delta function a Gaussian's standard deviation of 1.1 to 1.2 meV, which is four spacings of the lower half of the modes. The modes have Bose–Einstein statistics, and the structure is frozen at every temperature. Anharmonicity, the long free paths of sound waves, any electrons' heat and a film's interfaces are left out.", "known_error": "It usually reads low, and it failed its check on films. For about 55 bulk oxide glasses at room temperature, it gave a median 0.8 of the measured value, and 0.65 to 1.1 for eight in ten. About a quarter of those were measured as diffusivities, which we multiplied by our own heat capacities. For 19 oxide and nitride films the median was 0.8 too, but that range was 0.5 to 1.6, and it predicted the changes between one laboratory's films no better than assuming none. In–Zn and In–Ga–Zn oxides read 0.45 to 0.75, and no oxide of Hf or Zr could be checked. Other temperatures are nearly unchecked, and the cold values can be much lower still, as Si₃N₄'s was at 100 K.", "numerical_tests": "In tests on three to fourteen oxide cells each, other k-points, a higher cutoff or HSE06 moved the value at 300 K by under 2%. Twice the atoms moved Al₂O₃'s by 2%, and SiO₂'s by −1 ± 8%. VASP's force constants, with our own sum, agreed within 3% in two cells.", "cautions": ["Some of these results are doubtful; see the notes after them."], "at_300_k_w_per_m_k": 0.831, "its_standard_error_over_the_cells": 0.02, "by_cell_at_300_k_w_per_m_k": {"1": 0.828, "2": 0.761, "3": 0.885, "4": 0.844, "5": 0.857, "6": 0.809}, "thermal_diffusivity_at_300_k_mm2_per_s": 0.345, "by_temperature_w_per_m_k": {"100 K": 0.402, "150 K": 0.561, "200 K": 0.68, "250 K": 0.767, "300 K": 0.831, "400 K": 0.912, "500 K": 0.958, "600 K": 0.985}, "notes_on_the_results": {"cautions": ["In cell 3, the Bragg reflections are near or over our limit for a glass, so there may be some crystalline order."]}}, "minimum_thermal_conductivity": {"method": "Cahill and Pohl's formula, for comparison, with the speeds of sound from Voigt's averages of VASP's r²SCAN+rVV10 elastic constants. For those a learned potential proposed how the ions follow a strain.", "known_error": "For about 75 oxides and nitrides, the value at 300 K was a median 1.0 times the measured one, and 0.7 to 1.6 for eight in ten. Such cells' Young's moduli average about a fifth under the measured ones, so the speeds are probably a tenth low.", "longitudinal_and_transverse_speeds_km_per_s": [4.86, 2.54], "at_300_k_w_per_m_k": 0.91, "at_high_temperature_w_per_m_k": 1.0}, "thermodynamics": {"method": "Our harmonic sums over the same r²SCAN+rVV10 modes of our DFT code, at constant volume.", "known_error": "They weren't checked against measurements. They leave out anharmonicity, expansion, the glass transition and the configurational entropy.", "heat_capacity_j_per_g_k": {"100 K": 0.138, "150 K": 0.208, "200 K": 0.263, "250 K": 0.305, "300 K": 0.335, "400 K": 0.375, "500 K": 0.397, "600 K": 0.411}, "vibrational_entropy_at_300_k_j_per_k_and_mole_of_atoms": 19.7, "zero_point_energy_mev_per_atom": 69.6}, "vibrations": {"method": "Our sums over the same harmonic r²SCAN+rVV10 modes and Allen–Feldman diffusivities of our DFT code, with the cells pooled. A participation ratio is 1 where all atoms share a mode's energy equally.", "known_error": "They weren't checked against measurements. In four cells of various glasses, VASP's wavenumbers agreed within about 5 cm⁻¹ (root mean square). So small a cell describes the lowest band poorly, and overstates a localised mode's participation ratio.", "columns": ["per cent of the modes", "their mean diffusivity in mm²/s", "per cent of the conductivity at 300 K", "their mean participation ratio at Γ", "per cent of the infrared intensity at Γ, by the Born charges of every cell"], "by_wavenumber_per_cm": {"0 to 50": [1.7, 0.853, 5.7, 0.22, 0.1], "50 to 100": [7.3, 0.487, 13.6, 0.25, 0.6], "100 to 150": [9.0, 0.406, 13.8, 0.29, 1.3], "150 to 200": [9.1, 0.367, 12.1, 0.37, 3.0], "200 to 250": [8.8, 0.31, 9.6, 0.39, 6.0], "250 to 300": [8.0, 0.296, 7.9, 0.39, 9.0], "300 to 350": [7.2, 0.287, 6.6, 0.39, 12.2], "350 to 400": [6.9, 0.283, 5.8, 0.35, 12.0], "400 to 450": [6.7, 0.287, 5.3, 0.34, 11.9], "450 to 500": [6.7, 0.284, 4.9, 0.32, 11.0], "500 to 550": [5.8, 0.275, 3.8, 0.29, 8.4], "550 to 600": [5.1, 0.29, 3.2, 0.26, 6.7], "600 to 650": [4.4, 0.309, 2.6, 0.25, 5.4], "650 to 700": [3.4, 0.308, 1.8, 0.26, 3.5], "700 to 750": [2.8, 0.35, 1.5, 0.25, 2.6], "750 to 800": [2.6, 0.306, 1.1, 0.22, 2.2], "800 to 850": [2.1, 0.194, 0.5, 0.14, 1.8], "850 to 900": [1.5, 0.158, 0.3, 0.1, 1.2], "900 to 950": [0.7, 0.093, 0.1, 0.05, 0.8], "950 to 1000": [0.3, 0.032, 0.0, 0.03, 0.3]}}, "dielectric_response": {"method": "Perturbation theory in r²SCAN+rVV10 by our DFT code, on a shifted 2×2×2 mesh, with the ions' part from the harmonic modes at Γ. One soft mode can dominate that part in a cell, so these are medians over every cell.", "known_error": "These weren't themselves checked against measurements. In 356 oxide cells both constants were a median 2% above those of a method in VASP, whose static constant erred by about 25% against measured oxides. That one was 1.6 to 1.8 times too high for five of nine films with much La or Zr, and only 0.4 to 0.6 of the four highest measured constants, those of Nb₂O₅, SrTa₂O₆, LaLuO₃ and a bismuth borate.", "electronic_dielectric_constant": 4.51, "static_dielectric_constant": 21.2, "mean_born_charges_e": {"Hf": 5.1, "O": -2.53, "Ta": 5.94, "Zr": 5.3}}, "run_times": ["r²SCAN+rVV10 relaxation, perturbation theory with a field and Allen–Feldman sums in our DFT code, 6 runs (98 to 102 atoms): 445 to 799 s each on 16 vCPUs (AMD EPYC)."]}